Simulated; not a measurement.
{"formula": "GeO2", "space_group": "P4_2/mnm", "property": "Seebeck coefficient against doping and temperature", "of": {"carriers": "holes"}, "method": {"name": "Boltzmann equation at a constant relaxation time, on HSE06's bands with spin–orbit coupling, as our own script fitted them to its levels and r²SCAN's", "program": "The DFT code and BoltzTraP2 26.3.1"}, "notes": ["BoltzTraP2 interpolated the bands from 118 k-points that symmetry leaves distinct, and misses further points near the edges by about 1 meV.", "Each mass is that of one parabolic band with as many holes and the same conductivity or Seebeck coefficient.", "The values without an axis are for grains of all orientations side by side.", "While one sign of carrier conducts, the coefficient depends on how the relaxation time changes with energy, and not on its length. The second set of values has scattering in proportion to the density of states, which in doped crystals missed measurements by more, nearly always falling short, and sometimes had the wrong sign.", "Doping only moves the Fermi level in the static crystal's bands, which is crude at 10²¹ per cm³. Phonon drag and polarons are left out, and whether the crystal can be so doped or so heated isn't calculated.", "The remaining notes are on the crystal's structure and ground state.", "The gap in r²SCAN is typically 20 to 30% too narrow, by our tests."], "caution": "Some of these results are doubtful; see the notes after them.", "structure": {"cell": {"a": 4.411, "c": 2.87}, "sites": [["Ge", "2a", 0, 0, 0], ["O", "4f", 0.306, 0.306, 0]], "relaxed_in": "r²SCAN", "starting_structure": "a calculated one from the Materials Project"}, "values": {"net_doping_per_cm3": [1e+18, 1e+19, 1e+20, 1e+21], "seebeck_coefficient_microvolt_per_K": {"300 K": [529, 333, 152, 45], "600 K": [624, 426, 235, 88], "900 K": [683, 486, 291, 127]}, "seebeck_coefficient_with_scattering_by_density_of_states_microvolt_per_K": {"300 K": [474, 280, 109, 18], "600 K": [566, 368, 180, 41], "900 K": [619, 421, 228, 66]}, "seebeck_coefficient_by_axis_microvolt_per_K": {"a": {"300 K": [529, 333, 152, 44], "600 K": [623, 425, 234, 84], "900 K": [680, 482, 288, 121]}, "c": {"300 K": [529, 332, 152, 48], "600 K": [626, 429, 238, 97], "900 K": [692, 495, 301, 143]}}, "conductivity_over_relaxation_time_1e18_per_ohm_m_s": {"300 K": [0.021, 0.21, 2.0, 17], "600 K": [0.019, 0.19, 1.9, 16], "900 K": [0.018, 0.18, 1.7, 15]}, "conductivity_over_relaxation_time_by_axis_1e18_per_ohm_m_s": {"a": {"300 K": [0.023, 0.23, 2.3, 19], "600 K": [0.022, 0.22, 2.1, 18], "900 K": [0.02, 0.2, 1.9, 17]}, "c": {"300 K": [0.016, 0.16, 1.5, 13], "600 K": [0.014, 0.14, 1.4, 13], "900 K": [0.014, 0.14, 1.4, 13]}}, "fermi_level_below_the_valence_band_top_eV": {"300 K": [-0.09, -0.03, 0.05, 0.24], "600 K": [-0.25, -0.13, 0.01, 0.23], "900 K": [-0.42, -0.24, -0.05, 0.2]}, "conductivity_mass_in_electron_masses": {"300 K": [1.4, 1.4, 1.4, 1.7], "600 K": [1.5, 1.5, 1.5, 1.7], "900 K": [1.6, 1.6, 1.6, 1.8]}, "seebeck_mass_in_electron_masses": {"300 K": [1.3, 1.3, 1.3, 1.5], "600 K": [1.4, 1.4, 1.4, 1.5], "900 K": [1.5, 1.5, 1.5, 1.6]}, "highest_power_factor_over_relaxation_time_1e10_W_per_m_K2_s": {"300 K": 4.7, "600 K": 13, "900 K": 25}, "doping_at_that_power_factor_per_cm3": {"300 K": 1e+20, "600 K": 4e+20, "900 K": 1e+21}, "seebeck_coefficient_at_that_power_factor_microvolt_per_K": {"300 K": 132, "600 K": 129, "900 K": 127}, "gap_of_these_bands_eV": 3.74}, "ground_state": {"method": "r²SCAN", "program": "dft", "energy_above_hull_meV_per_atom": 0, "magnetic_order": "none"}, "notes_on_the_results": {"notes": ["The bands are r²SCAN's, corrected by a fit to HSE06's own levels at 69 k-points. Near the edges the fit misses a point that is left out of it by about 1 meV, on average.", "The bands have a gap of 3.74 eV, against a gap of 2.52 eV in r²SCAN with spin–orbit coupling.", "Within 0.3 eV of their top, the valence bands have maxima at Γ (one valley).", "The highest power factor is sought among the dopings of 10¹⁷ to 10²¹ per cm³ that give the coefficient the carriers' own sign, and leave the Fermi level within 0.5 eV of the gap. At 900 K it is still rising at one of those limits.", "The remaining notes are on the crystal's structure and ground state.", "The crystal's relaxation began in space group Pnnm with 6 atoms in the primitive cell, and ended within 0.03 Å of the higher symmetry of space group P4_2/mnm."], "on_the_method": {"known_error": "In our only tests with gaps over 1 eV in r²SCAN, on three oxides and TiCoSb, whose gaps reach 2.2 eV, it fell short of all 14 measured coefficients, typically by a third."}}, "run_times": {"this_property": ["r²SCAN+SOC single point with band energies, 4 runs (6 atoms, 160 k-points): from 7 s (bands at 19 k-points) to 17 s (bands at 80 k-points) on 4 vCPUs, summing to 49 s.", "Gaussian-process model of a hybrid's correction to the bands, 3 runs: 1 s each on 4 vCPUs (AMD EPYC), summing to 3 s.", "HSE06+SOC single point with band energies, 2 runs (6 atoms, 108 k-points, light settings): 24 s (bands at 20 k-points) and 30 s (bands at 28 k-points) on 16 vCPUs (AMD EPYC).", "BoltzTraP2, band interpolation and Boltzmann transport (6 atoms, 4 bands, 118 irreducible k-points): 6 s on 4 vCPUs (AMD EPYC).", "BoltzTraP2, band interpolation and search for valleys (6 atoms, 4 bands, 118 irreducible k-points): 3 s on 4 vCPUs (AMD EPYC).", "Together these used 18 vCPU-minutes."]}}